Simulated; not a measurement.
{"material": "amorphous SiO₂/largely crystalline HfO₂ with an oxide layer of 75% Li and 25% Ba", "family": "dipole layers between amorphous silica and largely crystalline hafnia", "design": {"dopant": "Li", "codopant": "Ba", "share": 25}, "added_cations_1e14_per_cm2": {"Ba": 1.81, "Li": 5.44}, "method": "Learned potentials made this structure. NEP89 quenched the two films, and PET-MAD relaxed them, and then, with every mass set to 25 u, melted the middle of the stack at 5000 K, held it at 3200 K for 4.5 ps, cooled it to 1400 K in 9 ps and then to 100 K, and relaxed it. r²SCAN at 500 eV (PAW, Γ point, dipole correction) then relaxed it for up to 12 steps, towards 0.12 eV/Å. Atoms tagged 0 stayed where the potentials put them, and those tagged 2 moved as one body. The undoped stacks' and crystalline oxides' values were calculated beforehand in the DFT code, with the same PAW files. A threshold shift is the vacuum step of a blank, which is the same stack with a layer of HfO₂, less this stack's.", "check_against_measurements": "This method missed its check: for six elements, differences between mean shifts were 0.32 V off, where 0.25 was allowed and predicting no change gives 0.44. That supports a large change's direction, and not its size. The other quantities are unchecked. No measured shift was compared for Ba. No measured shift was compared for Li.", "limits": "There is no silicon channel, gate metal or fixed charge, and the layer was put at the interface by hand. The potentials have no explicit long-range electrostatics. PET-MAD's energies favour large dipoles more than r²SCAN's do, so it probably exaggerates differences between layers. The slab's free faces can set its gap. The melt's height is fixed by an assumed volume for each oxide, which the added thickness mostly repeats.", "note": "This is one small glass. Its step scatters from glass to glass by 0.6 to 1.2 V, depending on the layer, so only the mean of many is a prediction. A state's shares are as the DFT code divides it among the atoms, and another division would give other shares.", "zero_of_the_shifts": "The blank only adds HfO₂ to HfO₂, which should shift nothing, yet its vacuum step lies 0.26 ± 0.05 V from that of the stack with no layer, for an unknown cause. So the zero of these shifts is unsure by about that much, and those from the blank were mostly more negative than the measured ones.", "threshold_shift_of_all_cells_V": {"mean": -1.077, "standard_error": 0.077, "cells": 126, "mean_from_the_stack_with_no_layer": -0.805}, "r2SCAN": {"vacuum_step_hafnia_less_silica_eV": -0.318, "slab_gap_eV": 4.292, "highest_filled_state_shares": {"Si": 0.0, "O": 0.95, "Hf": 0.05, "Ba": 0.0, "Li": 0.0}, "lowest_empty_state_shares": {"Si": 0.25, "O": 0.66, "Hf": 0.02, "Ba": 0.02, "Li": 0.05}, "threshold_shift_V": -1.075, "largest_force_left_eV_per_angstrom": 0.083, "dopants": {"Ba": {"effective_coordination_number": 5.93, "oxygen_bond_angstrom": 2.775, "share_of_its_oxygens_on_Si": 0.77, "share_of_its_oxygens_on_Hf": 0.46}, "Li": {"effective_coordination_number": 2.84, "oxygen_bond_angstrom": 1.932, "share_of_its_oxygens_on_Si": 0.67, "share_of_its_oxygens_on_Hf": 0.6}}, "Si_O_Si_bridges": 44, "oxygens_on_one_Si": 9, "O_O_bonds": 0}, "structure_from_the_learned_potentials": {"cell_angstrom": [10.5, 10.5, 28.0], "elements": "Si O O O O O O O O O Si Si O Si O O O O O Si O O Si Si Si O O Si O O O O O Si Si Si Si O O O Si O Si O O Si O Si O O O O O O O Si Si O O Si O Si Si O O Si O O O O O Si Hf Hf O Hf Hf O O O Hf O Hf O O O O O O O O O O O Hf Hf O O O O O O O O O O O Hf O O O Hf O Hf Hf O Hf O O Hf O Hf Hf O O Hf O O Hf O O Hf Hf O Hf O O O Hf O Hf O O Hf Ba Ba Li O O O Li Li O O Li Li Li", "tags": "0100100000001111101000011001101000111101010101101010101100100110000111101112121222122222222111221122211212211212121112121222111221112121111212211111111111111", "positions_angstrom": [[1.001, 0.464, 6.25], [1.382, 9.871, 10.064], [0.733, 9.462, 5.624], [10.414, 1.648, 5.909], [1.096, 8.992, 14.03], [9.079, 9.995, 8.588], [3.467, 5.588, 7.463], [7.79, 6.24, 5.262], [2.524, 7.428, 5.637], [0.857, 7.606, 7.575], [3.625, 1.691, 6.714], [9.263, 5.832, 5.845], [0.283, 1.532, 12.841], [2.592, 0.188, 10.879], [5.892, 1.119, 11.172], [6.974, 3.726, 11.898], [7.106, 6.452, 11.588], [1.061, 4.887, 7.812], [8.194, 1.384, 12.383], [0.24, 6.236, 8.205], [2.949, 3.075, 7.201], [9.174, 3.035, 7.942], [0.988, 7.881, 5.973], [7.763, 5.028, 11.278], [3.506, 3.075, 10.582], [4.939, 6.402, 5.314], [7.831, 2.153, 5.884], [9.672, 0.807, 11.969], [0.104, 6.31, 9.819], [4.55, 7.909, 7.394], [4.678, 2.48, 9.632], [6.599, 3.22, 7.942], [0.977, 0.293, 7.856], [2.572, 4.368, 8.075], [7.114, 2.146, 11.422], [0.071, 0.018, 9.207], [0.151, 5.871, 11.403], [7.323, 8.928, 10.429], [10.41, 6.859, 5.253], [5.287, 8.204, 12.202], [3.802, 6.824, 6.429], [7.875, 2.248, 10.013], [9.294, 2.764, 6.318], [7.915, 4.809, 9.671], [5.089, 1.95, 6.046], [6.274, 7.772, 11.047], [2.822, 4.217, 9.652], [7.906, 3.385, 8.919], [2.679, 10.325, 12.425], [3.947, 0.714, 7.948], [3.603, 4.709, 14.646], [9.305, 6.053, 7.469], [10.048, 1.01, 10.382], [6.349, 5.993, 7.424], [1.376, 5.032, 11.921], [3.847, 3.356, 13.703], [7.565, 9.588, 8.918], [6.233, 4.165, 5.488], [0.169, 7.292, 12.244], [6.339, 5.727, 5.818], [6.504, 0.295, 8.692], [5.102, 0.88, 9.466], [10.263, 8.542, 13.189], [2.498, 0.951, 5.802], [7.126, 8.416, 7.899], [6.422, 2.822, 6.355], [9.533, 4.225, 5.593], [9.272, 5.108, 11.899], [5.515, 7.229, 9.682], [3.857, 3.715, 12.032], [4.013, 10.274, 10.138], [5.906, 7.376, 8.13], [1.546, 2.703, 18.598], [6.949, 0.208, 17.246], [7.094, 9.502, 19.097], [8.842, 6.968, 22.319], [5.576, 2.919, 18.59], [1.839, 8.222, 20.734], [3.367, 0.187, 15.223], [1.842, 0.247, 20.929], [3.591, 9.634, 21.218], [5.341, 8.222, 20.736], [0.283, 5.378, 17.012], [0.094, 5.818, 22.742], [3.591, 3.011, 22.689], [8.842, 5.495, 20.933], [0.092, 8.258, 22.691], [5.34, 2.971, 20.733], [7.087, 3.01, 22.688], [7.091, 8.26, 22.694], [3.593, 0.571, 22.743], [9.338, 8.09, 14.442], [2.384, 2.591, 13.883], [9.173, 4.191, 16.836], [3.592, 4.383, 21.218], [0.092, 9.633, 21.221], [7.41, 1.833, 18.323], [5.111, 2.466, 14.001], [0.092, 3.01, 22.687], [7.09, 0.571, 22.747], [1.842, 2.973, 20.733], [5.108, 1.134, 17.679], [8.743, 9.563, 17.007], [3.592, 5.82, 22.745], [10.189, 7.352, 17.387], [8.841, 8.222, 20.736], [5.343, 0.246, 20.929], [10.452, 9.067, 15.979], [1.834, 9.025, 16.846], [5.34, 5.497, 20.93], [10.309, 1.868, 18.344], [7.091, 9.633, 21.223], [3.658, 3.953, 18.94], [1.843, 6.967, 22.316], [3.599, 10.327, 17.176], [7.065, 4.189, 19.156], [8.759, 8.287, 18.628], [8.84, 0.246, 20.934], [7.272, 1.051, 15.53], [5.342, 1.718, 22.316], [4.569, 6.587, 17.498], [8.841, 1.718, 22.318], [5.341, 6.968, 22.319], [7.09, 5.821, 22.743], [2.539, 1.12, 18.15], [5.561, 7.912, 18.521], [7.301, 6.992, 18.429], [0.092, 0.57, 22.743], [1.843, 1.72, 22.316], [0.669, 5.675, 15.132], [0.109, 4.372, 19.098], [1.734, 8.049, 18.595], [7.09, 4.384, 21.218], [0.118, 9.157, 19.168], [0.092, 4.383, 21.217], [0.218, 0.471, 15.446], [5.271, 3.801, 16.852], [1.791, 3.826, 16.885], [3.644, 4.928, 17.08], [1.844, 5.498, 20.926], [8.869, 3.243, 18.551], [3.588, 8.261, 22.688], [8.841, 2.972, 20.734], [1.766, 0.624, 14.12], [5.632, 10.448, 13.647], [2.937, 6.822, 13.181], [1.695, 4.086, 14.943], [2.013, 6.2, 17.944], [3.566, 9.018, 18.932], [9.628, 9.71, 12.28], [9.65, 6.13, 14.238], [1.257, 3.11, 12.314], [2.424, 1.84, 10.77], [5.48, 9.219, 16.943], [9.13, 1.485, 15.539], [3.417, 9.47, 8.381], [6.144, 2.689, 15.481]]}, "structure_after_r2SCAN": {"cell_angstrom": [10.5, 10.5, 28.0], "elements": "Si O O O O O O O O O Si Si O Si O O O O O Si O O Si Si Si O O Si O O O O O Si Si Si Si O O O Si O Si O O Si O Si O O O O O O O Si Si O O Si O Si Si O O Si O O O O O Si Hf Hf O Hf Hf O O O Hf O Hf O O O O O O O O O O O Hf Hf O O O O O O O O O O O Hf O O O Hf O Hf Hf O Hf O O Hf O Hf Hf O O Hf O O Hf O O Hf Hf O Hf O O O Hf O Hf O O Hf Ba Ba Li O O O Li Li O O Li Li Li", "tags": "0100100000001111101000011001101000111101010101101010101100100110000111101112121222122222222111221122211212211212121112121222111221112121111212211111111111111", "positions_angstrom": [[1.001, 0.464, 6.25], [1.415, 9.824, 10.019], [0.733, 9.462, 5.624], [10.414, 1.648, 5.909], [1.248, 8.839, 13.921], [9.079, 9.995, 8.588], [3.467, 5.588, 7.463], [7.79, 6.24, 5.262], [2.524, 7.428, 5.637], [0.857, 7.606, 7.575], [3.625, 1.691, 6.714], [9.263, 5.832, 5.845], [0.316, 1.412, 12.894], [2.632, 0.14, 10.819], [5.925, 1.09, 11.128], [7.044, 3.687, 11.903], [7.128, 6.422, 11.575], [1.061, 4.887, 7.812], [8.232, 1.287, 12.339], [0.24, 6.236, 8.205], [2.949, 3.075, 7.201], [9.174, 3.035, 7.942], [0.988, 7.881, 5.973], [7.8, 5.003, 11.284], [3.537, 3.041, 10.536], [4.939, 6.402, 5.314], [7.831, 2.153, 5.884], [9.723, 0.706, 11.983], [0.104, 6.269, 9.802], [4.55, 7.909, 7.394], [4.713, 2.464, 9.596], [6.599, 3.22, 7.942], [0.977, 0.293, 7.856], [2.572, 4.368, 8.075], [7.155, 2.104, 11.421], [0.089, -0.014, 9.206], [0.215, 5.767, 11.359], [7.304, 8.903, 10.421], [10.41, 6.859, 5.253], [5.254, 8.099, 12.159], [3.802, 6.824, 6.429], [7.905, 2.236, 10.003], [9.294, 2.764, 6.318], [7.933, 4.802, 9.674], [5.089, 1.95, 6.046], [6.278, 7.716, 11.024], [2.857, 4.204, 9.636], [7.906, 3.385, 8.919], [2.739, 10.244, 12.344], [3.947, 0.714, 7.948], [3.776, 4.485, 14.597], [9.305, 6.053, 7.469], [10.093, 0.965, 10.4], [6.349, 5.993, 7.424], [1.389, 4.838, 11.835], [4.016, 3.18, 13.598], [7.565, 9.588, 8.918], [6.233, 4.165, 5.488], [0.377, 7.209, 12.123], [6.339, 5.727, 5.818], [6.504, 0.295, 8.692], [5.136, 0.869, 9.485], [10.403, 8.403, 13.097], [2.498, 0.951, 5.802], [7.126, 8.416, 7.899], [6.422, 2.822, 6.355], [9.533, 4.225, 5.593], [9.302, 5.114, 11.908], [5.518, 7.179, 9.666], [3.952, 3.663, 11.974], [4.059, 10.228, 10.098], [5.906, 7.376, 8.13], [1.768, 2.364, 18.411], [7.164, -0.148, 17.045], [7.299, 9.132, 18.898], [9.062, 6.566, 22.12], [5.791, 2.552, 18.404], [2.059, 7.82, 20.536], [3.534, -0.045, 15.094], [2.062, -0.154, 20.73], [3.811, 9.232, 21.019], [5.561, 7.82, 20.538], [0.488, 5.037, 16.839], [0.314, 5.416, 22.544], [3.811, 2.61, 22.491], [9.062, 5.094, 20.734], [0.311, 7.856, 22.492], [5.56, 2.57, 20.534], [7.307, 2.608, 22.49], [7.311, 7.859, 22.495], [3.813, 0.169, 22.544], [9.517, 7.863, 14.335], [2.568, 2.393, 13.765], [9.401, 3.813, 16.614], [3.812, 3.981, 21.019], [0.311, 9.231, 21.022], [7.641, 1.485, 18.086], [5.31, 2.308, 13.816], [0.312, 2.608, 22.489], [7.31, 0.169, 22.549], [2.062, 2.571, 20.534], [5.334, 0.751, 17.55], [8.934, 9.22, 16.847], [3.812, 5.419, 22.547], [10.397, 7.01, 17.198], [9.06, 7.821, 20.538], [5.563, -0.155, 20.73], [10.669, 8.811, 15.884], [2.077, 8.684, 16.675], [5.56, 5.095, 20.731], [10.542, 1.521, 18.204], [7.311, 9.231, 21.024], [3.87, 3.593, 18.759], [2.063, 6.566, 22.118], [3.818, 9.986, 17.026], [7.289, 3.814, 18.959], [8.962, 7.919, 18.442], [9.06, -0.156, 20.735], [7.447, 0.736, 15.34], [5.562, 1.316, 22.118], [4.765, 6.244, 17.324], [9.061, 1.317, 22.119], [5.561, 6.566, 22.12], [7.31, 5.42, 22.544], [2.773, 0.792, 17.984], [5.778, 7.566, 18.317], [7.509, 6.643, 18.177], [0.312, 0.169, 22.545], [2.062, 1.318, 22.118], [0.855, 5.423, 14.957], [0.316, 4.04, 18.893], [1.964, 7.686, 18.418], [7.31, 3.982, 21.019], [0.341, 8.793, 18.957], [0.312, 3.982, 21.019], [0.396, 0.233, 15.417], [5.469, 3.434, 16.673], [1.99, 3.494, 16.686], [3.856, 4.578, 16.901], [2.064, 5.096, 20.728], [9.088, 2.884, 18.349], [3.807, 7.86, 22.49], [9.06, 2.57, 20.536], [1.907, 0.458, 14.082], [5.728, 10.253, 13.545], [3.001, 6.623, 13.183], [1.87, 3.849, 14.802], [2.222, 5.85, 17.748], [3.785, 8.664, 18.757], [9.706, 9.594, 12.25], [9.747, 5.923, 14.195], [1.303, 2.946, 12.27], [2.461, 1.794, 10.718], [5.68, 8.865, 16.724], [9.294, 1.272, 15.309], [3.486, 9.463, 8.347], [6.377, 2.43, 15.306]]}, "run_times": ["melt and quench of 2 cells with the learned potential PET-MAD, 64 runs (157 atoms): 1,957 to 4,808 s each on 4 vCPUs (AMD EPYC, Intel Xeon).", "r²SCAN relaxation, 126 runs (157 atoms): 85 to 944 s each on 16 vCPUs (AMD EPYC, Intel Xeon).", "HSE06 single point, 4 runs (157 atoms): 383 to 562 s each on 16 vCPUs (AMD EPYC)."]}